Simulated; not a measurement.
{"formula": "HfNiRhZn", "space_group": "I-4m2", "property": "electric field gradients and quadrupole couplings", "method": {"name": "r²SCAN", "program": "our DFT code", "known_error": "In our tests on 74 crystals, 83 quadrupole couplings of various elements lay typically 10% from the measured ones, and within 25% four times in five, though small ones can be far off."}, "notes": ["The gradients are for atoms at rest. Vzz is the tensor's principal value of largest size. A coupling is the size of eQVzz/h, for the isotope's tabulated quadrupole moment Q (Stone, IAEA, INDC(NDS)-0833, 2021).", "Spin–orbit coupling is left out, which can move the gradients at and beside Hf. In our tests it moved some heavy elements' by next to nothing, and Bi's in Bi₂Se₃ by over half.", "The gradient at Ni is less sure than the known error says. In our repeats of gradients over 0.3 × 10²¹ V/m² that passed our other checks, our DFT code's and VASP's sizes differed by over a quarter at 17 of 48 sites of Ni and 12 of 44 of Ir, against 4% of all others."], "caution": "Some of these results are doubtful; see the notes after them.", "structure": {"cell": {"a": 4.062, "c": 6.988}, "sites": [["Hf", "2a", 0, 0, 0], ["Ni", "2c", 0, 0.5, 0.25], ["Rh", "2d", 0, 0.5, 0.75], ["Zn", "2b", 0, 0, 0.5]], "relaxed_in": "r²SCAN", "starting_structure": "a calculated one from the Alexandria database"}, "values": {"sites": {"Hf": {"Vzz_1e21_V_per_m2": -1.99, "asymmetry": 0.0, "isotope": "177Hf", "quadrupole_coupling_size_MHz": 162, "highest_NQR_line_MHz": 34.7}, "Ni": {"Vzz_1e21_V_per_m2": 0.12, "asymmetry": 0.0, "isotope": "61Ni", "quadrupole_coupling_size_MHz": 0.461, "highest_NQR_line_MHz": 0.231}, "Rh": {"Vzz_1e21_V_per_m2": 1.41, "asymmetry": 0.0}, "Zn": {"Vzz_1e21_V_per_m2": -1.27, "asymmetry": 0.0, "Vzz_axis": "along c", "isotope": "67Zn", "quadrupole_coupling_size_MHz": 3.74, "highest_NQR_line_MHz": 1.12}}}, "ground_state": {"method": "r²SCAN", "program": "our DFT code", "energy_above_hull_meV_per_atom": 46, "magnetic_order": "none"}, "notes_on_the_results": {"notes": ["At Hf, Ni and Rh, a coarser mesh of k-points may change the gradient by up to a quarter, or by 0.04 × 10²¹ V/m² where it is small."]}, "run_times": {"this_property": ["Our DFT code, r²SCAN single point with electric field gradients (4 atoms, 18,000 k-points): 40 s on 16 vCPUs (AMD EPYC).", "Our DFT code, r²SCAN single point with electric field gradients (4 atoms, 6,400 k-points): 69 s on 4 vCPUs (AMD EPYC).", "Together these used 15 vCPU-minutes."]}}